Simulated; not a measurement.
{"material": "amorphous Ge₄₆As₁₈Se₃₆", "nominal_atomic_percent": {"As": 18.0, "Ge": 46.0, "Se": 36.0}, "how_its_cells_were_made": "A learned potential (a NEP) cooled 6 melts of about 100 atoms (starting temperature 1200 K) at 0.7 K/ps, under 0.3 GPa, and another, PET-MAD, annealed them. VASP, in r²SCAN+rVV10 without spin, then relaxed each glass's atoms and volume at 0 K. The melts were cooled under a load, which was chosen to bring six trial glasses near their measured densities. So fast a quench leaves more disorder than a real glass has, and the composition may really crystallise or unmix.", "cell": "Number 2 of 6. One cell's values scatter about the glass's.", "atoms_in_the_cell": {"As": 18, "Ge": 46, "Se": 36}, "structure": {"method": "A learned potential's quench, last relaxed in r²SCAN+rVV10 by our DFT code.", "cubic_cell_side_angstrom": 13.718, "positions_angstrom": {"As": [[12.96, 8.19, 0.63], [8.39, 6.82, 13.23], [9.82, 9.78, 8.87], [1.73, 2.54, 4.69], [3.32, 9.2, 4.71], [9.58, 6.07, 3.22], [6.79, 12.08, 12.71], [7.8, 13.17, 9.05], [7.16, 8.31, 1.02], [1.48, 5.88, 11.99], [13.15, 11.58, 4.34], [1.24, 10.78, 10.79], [12.57, 10.74, 11.46], [8.44, 8.72, 10.67], [12.17, 12.51, 9.74], [12.73, 4.67, 1.92], [2.56, 10.39, 2.61], [1.69, 12.35, 3.8]], "Ge": [[7.61, 1.24, 3.45], [12.84, 2.43, 0.94], [6.84, 6.46, 5.55], [1.1, 2.36, 10.07], [4.74, 11.39, 1.8], [8.5, 3.52, 2.9], [3.74, 12.43, 10.11], [9.74, 12.0, 10.1], [9.02, 9.74, 1.79], [13.37, 0.61, 11.03], [6.37, 9.6, 9.64], [8.74, 10.83, 12.03], [9.35, 12.15, 5.44], [10.32, 5.69, 0.82], [2.63, 3.52, 11.87], [10.37, 8.34, 3.26], [1.05, 9.91, 0.61], [5.17, 2.77, 8.77], [1.18, 0.99, 2.8], [11.02, 6.07, 5.65], [4.04, 0.54, 8.48], [5.32, 0.58, 4.14], [11.57, 11.63, 7.2], [13.57, 5.66, 5.54], [3.18, 11.52, 5.77], [5.19, 3.9, 6.48], [6.11, 11.95, 10.37], [13.35, 6.14, 10.39], [5.01, 13.14, 6.37], [0.95, 4.64, 3.51], [11.87, 8.95, 9.97], [13.71, 10.2, 6.35], [7.22, 6.76, 3.05], [5.11, 6.24, 10.66], [6.7, 5.08, 13.52], [8.25, 11.58, 3.22], [5.41, 10.05, 13.4], [0.56, 6.05, 0.53], [11.77, 1.77, 12.48], [7.29, 12.03, 6.89], [13.54, 4.14, 8.96], [8.41, 7.86, 7.11], [9.51, 2.41, 10.39], [11.52, 3.66, 7.71], [7.16, 3.35, 10.23], [1.26, 12.84, 12.17]], "Se": [[7.43, 4.07, 5.74], [13.72, 7.98, 8.82], [8.25, 13.42, 1.74], [4.16, 2.83, 4.38], [11.99, 3.52, 5.39], [8.94, 0.84, 5.38], [6.5, 9.68, 7.2], [3.66, 4.48, 9.7], [3.49, 13.67, 12.21], [1.35, 8.28, 5.62], [11.37, 7.09, 11.35], [2.49, 9.53, 12.46], [11.18, 3.83, 11.38], [1.93, 1.5, 7.97], [4.35, 8.27, 9.76], [6.27, 4.64, 2.16], [9.49, 3.38, 0.69], [0.28, 12.17, 0.56], [12.85, 13.34, 5.98], [12.77, 8.26, 3.02], [9.61, 0.72, 12.11], [4.68, 6.28, 12.99], [1.48, 1.93, 0.59], [5.98, 10.88, 3.8], [6.35, 2.95, 12.45], [10.21, 5.64, 7.99], [1.74, 11.31, 7.58], [4.27, 0.05, 2.01], [10.37, 10.48, 0.01], [12.47, 0.99, 2.8], [7.31, 5.73, 9.89], [1.34, 5.04, 7.32], [10.39, 1.63, 8.3], [2.4, 5.97, 2.12], [4.51, 6.16, 6.16], [10.19, 8.89, 5.59]]}}, "density": {"method": "The volume that VASP's r²SCAN+rVV10 gave after the learned potential's quench.", "known_error": "It was about 4% under the measured density in 32 chalcogenide glasses and films.", "g_per_cm3": 4.85}, "thermal_conductivity": {"method": "Calculated by the harmonic theory of Allen and Feldman, in r²SCAN+rVV10 without spin, by our plane-wave PAW DFT code. That relaxed the cell's atoms again at its volume, to 0.003 eV/Å, and found its force constants by perturbation theory, at 300 eV and Γ. They were interpolated to 4×4×4 wavevectors. The long-ranged forces of the Born charges are left out in this cell, where the filled and empty levels at that k-point, which may be a defect's, lie within 0.5 eV, and the levels there are smeared by 0.05 eV. A mode's diffusivity sums its couplings to the others by the heat flux, and we gave that sum's delta function a Gaussian's standard deviation of 0.47 meV, which is four spacings of the lower half of the modes. The modes have Bose–Einstein statistics, and the structure is frozen at every temperature. Anharmonicity, the long free paths of sound waves, any electrons' heat and a film's interfaces are left out.", "known_error": "It usually reads low, and it failed its check on changes. For about 35 chalcogenide glasses and films at room temperature, it gave a median of about 0.75 of the measured value, and 0.6 to 1.15 for eight in ten. Most bulk selenides read about 0.7, as did Ge₂Sb₂Te₅, the best-measured film, while one laboratory's films and two Te-rich glasses mostly read high. It followed the changes among bulk Ge–Ga–Se glasses, but among like tellurides it did worse than assuming none. Other temperatures are unchecked, and many such glasses soften or crystallise below 600 K.", "at_300_k_w_per_m_k": 0.218, "along_x_y_and_z_at_300_k_w_per_m_k": [0.197, 0.21, 0.247], "by_temperature_w_per_m_k": {"100 K": 0.191, "150 K": 0.206, "200 K": 0.213, "250 K": 0.216, "300 K": 0.218, "400 K": 0.22, "500 K": 0.221, "600 K": 0.222}}, "run_times": ["r²SCAN+rVV10 relaxation, perturbation theory and Allen–Feldman sums in our DFT code (100 atoms): 854 s on 16 vCPUs (AMD EPYC)."]}